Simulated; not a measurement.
{"formula": "Ba2ReF8", "space_group": "C2/m", "property": "magnetic ordering temperature, exchange couplings and magnons", "method": {"name": "r²SCAN fit to collinear orders' energies, with a classical Monte Carlo", "program": "The DFT code and UppASD 6.0.2", "known_error": "On insulators in our tests, it came within a quarter of the measured ordering temperature for 8 of 17, and was mostly too high."}, "notes": ["The couplings are from the energies of collinear orders, with the relaxed crystal held. 10 runs were made, in cells of up to 22 atoms. The k-meshes have 30 to 36 points.", "The magnons are from linear spin-wave theory without anisotropy.", "The Curie–Weiss temperature is much rougher than an ordering temperature, and can have the wrong sign where couplings compete.", "A coupling's neighbours are the number of such pairs that an atom of its first site has, on average.", "With the same couplings, quantum spins S would have mean-field and Curie–Weiss temperatures (S + 1)/S times as large as these classical ones.", "The values leave out spin–orbit coupling.", "The remaining notes are on the crystal's structure and ground state.", "With spin–orbit coupling a gap in r²SCAN is usually too narrow, so it needn't be nearer the real one than the gap without.", "The magnetic orders were compared without spin–orbit coupling, which is strong on Re, and can change which is lowest.", "r²SCAN can choose the wrong magnetic order, or give one to a crystal that really has none."], "caution": "The crystal's structure or ground state is in some doubt; see the notes after the results.", "values": {"neel_temperature_K": 1.5, "mean_field_temperature_K": 2.6, "curie_weiss_temperature_K": -2.3, "model_keeps_the_order": true, "magnon_bandwidth_meV": 0.46, "fastest_magnon_speed_km_per_s": 0.28, "slowest_magnon_speed_km_per_s": 0.14, "mean_spins_with_what_they_induce_μB": {"Re": 3.0}, "chief_couplings": [{"pair": "Re–Re", "distance_Å": 4.94, "neighbours": 2, "spins": "opposed", "J_meV": -0.24}, {"pair": "Re–Re", "distance_Å": 6.7, "neighbours": 4, "spins": "opposed", "J_meV": -0.04}, {"pair": "Re–Re", "distance_Å": 7.2, "neighbours": 4, "spins": "parallel", "J_meV": 0.01}, {"pair": "Re–Re", "distance_Å": 8.02, "neighbours": 2, "spins": "parallel", "J_meV": 0.0}]}, "structure": {"cell": {"a": 10.742, "b": 8.02, "c": 4.936, "beta": 109.29}, "sites": [["Ba", "4i", 0.3359, 0, 0.6398], ["Re", "2a", 0, 0, 0], ["F", "4i", 0.1135, 0, 0.7647], ["F", "4i", 0.4116, 0, 0.1927], ["F", "8j", 0.1198, 0.1691, 0.2419]], "relaxed_in": "r²SCAN", "starting_structure": "a calculated one from the Alexandria database"}, "ground_state": {"method": "r²SCAN", "program": "dft", "energy_above_hull_meV_per_atom": 43, "magnetic_order": "antiferromagnetic"}, "notes_on_the_results": {"notes": ["They are fitted to E = −Σ J e·e over pairs of unit vectors, so a positive J favours parallel spins. There are 4 couplings, out to 8.0 Å, which take in those of longer bonds. The fit misses the energies by 0.00 meV per spin, where those energies span 0.63 meV per spin.", "All of one atom's couplings add up to: Re +0.66 meV. In such a sum each counts as positive where it favours this order. In the model, parallel spins lie 0.63 meV per spin above this order, with the structure held.", "In the model this order is stable against every small turn, so no spiral, canting or other order lies lower.", "The remaining notes are on the crystal's structure and ground state.", "Without a U, the gap in r²SCAN of a compound with moments on an open d shell can be several times too narrow."]}, "run_times": {"this_property": ["r²SCAN single point, 10 runs (22 atoms, spin-polarised): from 5 s (30 k-points) to 13 s (36 k-points) on 16 vCPUs, summing to 96 s.", "UppASD, classical Heisenberg Monte Carlo temperature scan with the model's ground state and spin waves (2 spins and 12 couplings per cell, supercells of some thousands of spins): 17 s on 16 vCPUs (AMD EPYC).", "Together these used 30 vCPU-minutes."]}}